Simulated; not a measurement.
{"formula": "Zr3AuAl3", "space_group": "Cmcm", "property": "orbital make-up of the electronic states", "method": {"name": "r²SCAN, with Löwdin's projections of the states", "program": "our DFT code", "known_error": "In our tests on 61 crystals, our DFT code and VASP agreed within 0.05 eV on a centre and 1 point on a share nine times in ten, but another choice of orbitals often changes a share by 10 to 60% of itself, and typically moves a centre by 0.1 eV, or by 0.3 for an early metal's d and 0.7 for a metal's p."}, "notes": ["Our DFT code projects the states on free atoms' orbitals, made orthogonal by Löwdin's method, and our own script averages over energy, so counts and shares are approximate.", "A shell's centre is the mean energy of the middle 80% of its filled states, over all its element's atoms, and its marks are the means around their 10% and 90% points. Its count includes its share of the bonds, so a formally empty shell has one too.", "Energies are from the Fermi level, and states are counted down to −12 eV, or −17 for Zr 4d and Al 3p. A shell may have gaps between its marks, so its centre is a mean and needn't be a level. Weight in a distant band can pull a mark far out, and the centre too.", "Densities of states are of both spins, and are converged to about 5%, except beside narrow peaks and in dips. Those at the Fermi level are averaged over about 0.1 eV, so beside a steep edge they take in its tail.", "The rest of the states lies in shells that aren't named, such as most elements' outer s, or in no orbital, as between the atoms. Most metals' empty p shells aren't projected on, so their neighbours' counts and shares take in part of that weight.", "These states are calculated without spin–orbit coupling, which would split Au 5d."], "values": {"filled_shells": {"Zr 4d": {"electrons_per_atom": 3.1, "centre_eV": -1.38, "lower_mark_eV": -4.7, "upper_mark_eV": -0.3}, "Au 5d": {"electrons_per_atom": 9.5, "centre_eV": -5.61, "lower_mark_eV": -6.7, "upper_mark_eV": -4.4}, "Al 3p": {"electrons_per_atom": 2.4, "centre_eV": -2.61, "lower_mark_eV": -6.3, "upper_mark_eV": -0.7}}, "states_at_the_fermi_level_per_eV_per_atom": 0.54, "mean_states_per_eV_per_atom_in_ranges_from_the_fermi_level": {"−1.5 to 0 eV": 0.92, "−0.3 to 0 eV": 0.71, "0 to 0.3 eV": 0.54, "0 to 1.5 eV": 0.43}, "shares_at_the_fermi_level_percent": {"Zr 4d": 75, "Al 3p": 16, "Au 5d": 3, "the rest": 6}, "states_at_the_fermi_level_per_eV_per_atom_of_its_element": {"Zr 4d": 0.95, "Au 5d": 0.11, "Al 3p": 0.2}}, "structure": {"cell": {"a": 3.818, "b": 10.451, "c": 13.51}, "sites": [["Zr", "4c", 0, 0.0015, 0.25], ["Zr", "8f", 0, 0.2969, 0.5987], ["Au", "4a", 0, 0, 0], ["Al", "4c", 0, 0.2731, 0.25], ["Al", "8f", 0, 0.4173, 0.1002]], "relaxed_in": "r²SCAN", "starting_structure": "a calculated one from the Alexandria database"}, "ground_state": {"method": "r²SCAN", "program": "our DFT code", "energy_above_hull_meV_per_atom": 79, "magnetic_order": "none"}, "notes_on_the_results": {"notes": ["Within 1.5 eV of the Fermi level the density of states, per eV and atom and averaged over about 0.1 eV, is highest (1.10) at −0.75 eV. It stays above half of that from −1.68 to −0.03 eV, which reaches beyond those 1.5 eV. Within 1.5 eV of the Fermi level it is lowest (0.15) at +1.25 eV."]}, "run_times": {"this_property": ["Our DFT code, r²SCAN single point with density of states (14 atoms, 300 k-points, 1,620-point k-mesh for the density of states): 40 s on 16 vCPUs (AMD EPYC)."]}}